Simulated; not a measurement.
{"formula": "Cu2Ge2AsP3", "space_group": "C2", "property": "relaxed structure and formation energy", "method": {"name": "r²SCAN", "program": "dft", "known_error": "On compounds other than oxides and halides in our tests, it missed measured formation enthalpies by 0.06 eV per atom and volumes by 1.6% on average. Its competing phases and elements may have used one too. Put on one zero, their energies agreed within 0.13 meV per atom in nine of ten, but about one magnetic run in fifty ended in another state."}, "notes": ["A learned potential took the relaxation's first steps, and DFT finished it. No distortion of lower symmetry was looked for, except any that an order of spins or orbitals brings, so the crystal may be unstable against one.", "The hull is built from a list of measured and predicted phases of these elements, in the same method. Most of those were relaxed by a learned potential and then loosely by DFT, which in a few left the potential's cell as it was.", "In our tests the cohesive energies of 22 transition metals missed by 0.4 eV per atom on average, and a compound carries its elements' errors in proportion.", "The states at the Fermi level are averaged over about 0.1 eV.", "A label such as P1 counts that element's sites, in the structure's order.", "Our list of phases has no other structure of this formula, so none was compared."], "values": {"formation_energy_eV_per_atom": -0.067, "energy_above_hull_meV_per_atom": 57, "cohesive_energy_eV_per_atom": 3.64, "band_gap_eV": 0.0, "states_at_fermi_level_per_eV_per_atom": 0.5, "unenhanced_sommerfeld_coefficient_mJ_per_K2_per_mol_of_atoms": 1.18, "density_g_per_cm3": 4.76, "volume_Å3_per_atom": 19.19, "magnetic_order": "none", "dimensions_of_bonding": 3, "is_polar": true, "nearest_neighbours_Å": {"Cu–P": 2.24, "Ge–P": 2.34, "Cu–As": 2.36}, "neighbours": {"Cu": "3 P (1 at 2.24 and 2 at 2.25 Å) and 1 As at 2.36 Å [CuP₃As tetrahedron, angles 105 to 115°]", "Ge": "3 P at 2.34 Å and 1 As at 2.44 Å [GeP₃As tetrahedron]", "As": "2 Cu at 2.36 Å and 2 Ge at 2.44 Å", "P1": "2 Cu at 2.24 Å and 2 Ge at 2.34 Å", "P2": "2 Cu at 2.25 Å and 2 Ge at 2.34 Å"}, "shortest_distances_of_other_pairs_Å": {"Cu–Cu": 3.64, "Cu–Ge": 3.67, "Ge–Ge": 3.73}, "lowest_mixture_of_other_formulas": [{"formula": "CuGe2P3", "space_group": "Cc", "share_of_atoms": 0.562, "formation_energy_eV_per_atom": -0.142, "structure_is_from": "Alexandria"}, {"formula": "Cu2P", "space_group": "Fm-3m", "share_of_atoms": 0.219, "formation_energy_eV_per_atom": -0.123, "structure_is_from": "Alexandria"}, {"formula": "GeAs2", "space_group": "Pbam", "share_of_atoms": 0.188, "formation_energy_eV_per_atom": -0.064, "structure_is_from": "the Materials Project"}, {"formula": "CuP2", "space_group": "P2_1/c", "share_of_atoms": 0.031, "formation_energy_eV_per_atom": -0.169, "structure_is_from": "the Materials Project"}], "energy_above_that_mixture_meV_per_atom": 57}, "structure": {"cell": {"a": 11.903, "b": 5.291, "c": 5.463, "beta": 116.83}, "sites": [["Cu", "4c", 0.1325, 0, 0.8706], ["Ge", "4c", 0.1259, 0.4825, 0.3815], ["As", "2a", 0, 0.763, 0], ["P", "2b", 0, 0.2184, 0.5], ["P", "4c", 0.2497, 0.2359, 0.2406]], "relaxed_in": "r²SCAN", "before_relaxation": {"source": "a calculated one from the Open Quantum Materials Database", "space_group": "C2", "cell": {"a": 11.939, "b": 5.418, "c": 5.461, "beta": 116.52}, "sites": [["Cu", "4c", 0.1313, 0, 0.8696], ["Ge", "4c", 0.1274, 0.481, 0.3842], ["As", "2a", 0, 0.7581, 0], ["P", "2b", 0, 0.2196, 0.5], ["P", "4c", 0.25, 0.2354, 0.2376]]}}, "notes_on_the_results": {"notes": ["Through its 1 As and 3 P, Cu shares corners with 4 Cu (Cu–P/As–Cu 108 to 118°) and 8 Ge. Through its 1 As and 3 P, Ge shares corners with 8 Cu and 4 Ge (Ge–P/As–Ge 105 to 107°).", "The formation energy is relative to fcc Cu, diamond Ge, black As (not its usual form) and black P (measured enthalpies usually start from red P or else from white P, which lies higher).", "No lower state came from starting with parallel or opposed spins."]}, "run_times": {"relaxation_and_ground_state": ["The learned potential PET-MAD, first guess at the structure, which DFT may not use (8 atoms): 13 s on 4 vCPUs (AMD EPYC).", "r²SCAN single point, 6 runs (8 atoms): from 8 s (240 k-points, light settings) to 31 s (240 k-points, spin-polarised, light settings) on 4 vCPUs (AMD EPYC), summing to 2.0 min.", "r²SCAN single point, 6 runs: from 8 s to 23 s (both of those: 16 atoms, 120 k-points, spin-polarised, light settings) on 16 vCPUs (AMD EPYC), summing to 96 s.", "r²SCAN relaxation, 2 runs (8 atoms, 5 steps): 18 s (245 k-points) and 28 s (600 k-points) on 16 vCPUs (AMD EPYC).", "r²SCAN single point with band energies (8 atoms, 288 k-points, bands at 468 k-points): 26 s on 16 vCPUs (AMD EPYC).", "Together these used 54 vCPU-minutes."]}}